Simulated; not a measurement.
{"formula": "Sc8CAs3Se4", "space_group": "R-3m", "property": "Bader charges", "method": {"name": "r²SCAN, with Bader's analysis of the density", "program": "our DFT code", "known_error": "In our tests on over 100 crystals, our DFT code's and VASP's mean charges of an element differed by 0.01 e in the median, and by about 0.3 e at most, in perchlorates, where our DFT code's match a calculation with all the electrons."}, "notes": ["Sites are numbered by element in the order of the structure's list, and are given only where an element's atoms differ by 0.05 e or more.", "A Bader charge is not an oxidation state: in a salt it's usually smaller, and in an alloy it also counts how the atoms share the space.", "Our own script averages the atoms' charges, and gives any maximum of the density on a bond between two like atoms of a non-metal or metalloid to those atoms.", "Electrons between the atoms, as in an electride, count as an atom's unless the density has a maximum there."], "structure": {"cell": {"a": 7.584, "c": 18.797}, "sites": [["Sc", "6c", 0, 0, 0.2543], ["Sc", "18h", 0.1519, 0.8481, 0.0727], ["C", "3a", 0, 0, 0], ["As", "9e", 0.5, 0, 0], ["Se", "3b", 0, 0, 0.5], ["Se", "9d", 0.5, 0, 0.5]], "relaxed_in": "r²SCAN", "starting_structure": "a calculated one from the Alexandria database"}, "values": {"mean_charges_e": {"Sc": 1.67, "C": -2.29, "As": -1.79, "Se": -1.42}, "charges_of_unlike_sites_e": {"Se1": -1.34, "Se2": -1.44}, "mean_basin_volumes_Å3": {"Sc": 11.0, "C": 21.0, "As": 28.8, "Se": 29.3}}, "ground_state": {"method": "r²SCAN", "program": "our DFT code", "energy_above_hull_meV_per_atom": 31, "magnetic_order": "none"}, "run_times": {"this_property": ["Our DFT code, r²SCAN single point with Bader charges (16 atoms, 9×9×9 k-mesh): 24 s on 16 vCPUs (AMD EPYC)."]}}